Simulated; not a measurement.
{"formula": "Sr3Pd3Si", "space_group": "C2/m", "property": "relaxed structure and formation energy", "method": {"name": "r²SCAN", "program": "dft", "known_error": "On alloys and other crystals with few anions or none in our tests, it missed measured formation enthalpies by 0.05 eV per atom and volumes by 1.5% on average. Its competing phases and elements may have used any of our builds. Put on one zero, their energies agreed within 0.13 meV per atom in nine of ten, but about one magnetic run in fifty ended in another state."}, "notes": ["A learned potential took the relaxation's first steps, and DFT finished it. No distortion of lower symmetry was looked for, except any that an order of spins or orbitals brings, so the crystal may be unstable against one.", "The hull is built from a list of measured and predicted phases of these elements, in the same method. Most of those were relaxed by a learned potential and then loosely by DFT, which in a few left the potential's cell as it was.", "In our tests the cohesive energies of 22 transition metals missed by 0.4 eV per atom on average, and a compound carries its elements' errors in proportion.", "The states at the Fermi level are averaged over about 0.1 eV.", "A label such as Sr1 counts that element's sites, in the structure's order.", "The formation energy is relative to fcc Sr (ferromagnetic in r²SCAN, unlike the real metal; the moments lower that metal by about 8 meV per Sr atom), fcc Pd (ferromagnetic in r²SCAN, unlike the real metal; the moments lower that metal by about 10 meV per Pd atom) and diamond Si.", "Our list of phases has no other structure of this formula, so none was compared."], "values": {"formation_energy_eV_per_atom": -0.67, "energy_above_hull_meV_per_atom": 36, "cohesive_energy_eV_per_atom": 3.86, "band_gap_eV": 0.0, "states_at_fermi_level_per_eV_per_atom": 0.4, "unenhanced_sommerfeld_coefficient_mJ_per_K2_per_mol_of_atoms": 0.95, "density_g_per_cm3": 5.61, "volume_Å3_per_atom": 25.79, "magnetic_order": "none", "dimensions_of_bonding": 3, "is_polar": false, "nearest_neighbours_Å": {"Pd–Si": 2.42, "Pd–Pd": 2.76, "Sr–Pd": 3.03}, "neighbours": {"Sr1": "7 Pd (5 at 3.03 to 3.36 and 2 at 3.81 Å), 4 Si (1 at 3.26, 2 at 3.31 and 1 at 3.59 Å) and 3 Sr (1 at 3.70 and 2 at 3.92 Å)", "Sr2": "7 Pd at 3.20 to 3.43 Å and 6 Sr at 3.82 to 4.04 Å", "Sr3": "6 Pd at 3.08 to 3.60 Å, 2 Si at 3.36 Å and 6 Sr at 3.83 to 4.10 Å", "Pd1": "3 Si (2 at 2.42 and 1 at 2.43 Å), 2 Pd at 2.90 Å and 6 Sr at 3.03 to 3.81 Å", "Pd2": "2 Pd at 2.76 and 2.79 Å (115° apart) and 7 Sr at 3.16 to 3.37 Å", "Pd3": "1 Si at 2.43 Å, 1 Pd at 2.79 Å and 7 Sr at 3.08 to 3.60 Å", "Si": "4 Pd (2 at 2.42 and 2 at 2.43 Å) and 5 Sr (1 at 3.26, 2 at 3.31 and 2 at 3.36 Å) [1 more Sr at 3.59 Å]"}, "shortest_distances_of_other_pairs_Å": {"Si–Si": 3.89}, "lowest_mixture_of_other_formulas": [{"formula": "Sr2Pd2Si", "space_group": "Fdd2", "share_of_atoms": 0.714, "formation_energy_eV_per_atom": -0.747, "structure_is_by_analogy": true}, {"formula": "SrPd", "space_group": "Cmcm", "share_of_atoms": 0.286, "formation_energy_eV_per_atom": -0.606, "structure_is_from": "the Materials Project"}], "energy_above_that_mixture_meV_per_atom": 36}, "structure": {"cell": {"a": 11.49, "b": 4.367, "c": 15.327, "beta": 110.15}, "sites": [["Sr", "4i", 0.0184, 0, 0.3848], ["Sr", "4i", 0.1015, 0, 0.9241], ["Sr", "4i", 0.2425, 0, 0.2269], ["Pd", "4i", 0.2995, 0, 0.4611], ["Pd", "4i", 0.3938, 0, 0.9223], ["Pd", "4i", 0.4362, 0, 0.7534], ["Si", "4i", 0.2614, 0, 0.6078]], "relaxed_in": "r²SCAN", "before_relaxation": {"source": "a calculated one from the Alexandria database", "space_group": "C2/m", "cell": {"a": 11.479, "b": 4.383, "c": 15.466, "beta": 109.9}, "sites": [["Sr", "4i", 0.0168, 0, 0.3853], ["Sr", "4i", 0.102, 0, 0.9239], ["Sr", "4i", 0.2428, 0, 0.2276], ["Pd", "4i", 0.3029, 0, 0.4608], ["Pd", "4i", 0.3924, 0, 0.922], ["Pd", "4i", 0.4395, 0, 0.7531], ["Si", "4i", 0.2644, 0, 0.6081]]}}, "notes_on_the_results": {"notes": ["The relaxed crystal is itself among the listed phases, one from Alexandria.", "No lower state came from starting with parallel spins."]}, "run_times": {"relaxation_and_ground_state": ["The learned potential PET-MAD, first guess at the structure, which DFT may not use (14 atoms): 14 s on 4 vCPUs (AMD EPYC).", "r²SCAN single point, 2 runs (14 atoms): 21 s (108 k-points, light settings) and 28 s (36 k-points, spin-polarised) on 4 vCPUs (AMD EPYC).", "r²SCAN single point, 3 runs (14 atoms): from 12 s (108 k-points, spin-polarised, light settings) to 18 s (288 k-points) on 16 vCPUs (AMD EPYC), summing to 47 s.", "r²SCAN relaxation (14 atoms, 120 k-points, 5 steps): 20 s on 16 vCPUs (AMD EPYC).", "r²SCAN single point with band energies (14 atoms, 144 k-points, bands at 215 k-points): 31 s on 16 vCPUs (AMD EPYC).", "Together these used 30 vCPU-minutes."]}}